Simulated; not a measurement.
{"formula": "Tl2SeO4", "space_group": "Pnma", "property": "relaxed structure and ground state", "method": {"name": "BLYP", "program": "dft", "in_general": "The crystal is relaxed with density functional theory in a plane-wave PAW code, using BLYP, a GGA functional, with spin. DFT starts from a learned potential's guess (PET-MAD or PET-OMat) where that lies near the starting structure, and from the starting structure too where the guess goes far. A few collinear magnetic orders are tried wherever a moment survives, and the relaxation keeps the starting symmetry unless such an order lowers it. All this is at 0 K, for perfectly ordered crystals, without zero-point energy, spin–orbit coupling, a Hubbard U or long-range dispersion forces.", "caveats": ["Spin–orbit coupling, which is left out, may narrow this gap. In our tests on 202 insulators with thallium, pooled over methods from PBE and r²SCAN to hybrids and G₀W₀, it took 0.15 eV off the gap in the median, and up to 1.0."]}, "structure": {"cell": {"a": 8.443, "b": 6.624, "c": 11.578}, "sites": [["Tl", "4c", -0.0704, 0.25, 0.1782], ["Tl", "4c", 0.3436, 0.25, 0.9361], ["Se", "4c", 0.3381, 0.25, 0.6339], ["O", "4c", 0.1869, 0.25, 0.5392], ["O", "4c", 0.5093, 0.25, 0.5589], ["O", "8d", 0.3305, 0.0449, 0.7214]], "relaxed_in": "BLYP", "starting_structure": "a measured one from the Crystallography Open Database", "before_relaxation": {"space_group": "Pnma", "cell": {"a": 7.938, "b": 6.084, "c": 10.965}, "sites": [["Tl", "4c", 0.0017, 0.25, 0.2162], ["Tl", "4c", 0.3283, 0.25, 0.9164], ["Se", "4c", 0.2915, 0.25, 0.5784], ["O", "4c", 0.218, 0.25, 0.4399], ["O", "4c", 0.495, 0.25, 0.5768], ["O", "8d", 0.2202, 0.032, 0.6448]]}}, "values": {"volume_Å3_per_atom": 23.12, "density_g_per_cm3": 5.66, "formation_energy_eV_per_atom": -0.848, "band_gap_eV": 3.28, "least_direct_gap_eV": 3.41, "magnetic_order": "none"}, "measured": ["The calculation began from the structure of COD 1533173 (Journal of Solid State Chemistry 177, 1127, 2004)."], "notes_on_the_results": {"notes": ["Relaxed Tl₂SeO₄: space group Pnma, 28 atoms in the primitive cell, 23.12 Å³ per atom, 5.66 g/cm³", "Neighbours: Tl1 has 6 O at 2.83 to 3.25 Å [2 more O at 3.63 Å]. Tl2 has 4 O (1 at 2.82, 2 at 2.83 and 1 at 2.91 Å) [TlO₄, with angles of 57, 89, 97 and 173°]. Se has 4 O (1 at 1.68, 1 at 1.69 and 2 at 1.70 Å) [SeO₄ tetrahedron]. O1 has 1 Se at 1.68 Å and 2 Tl at 2.91 and 3.25 Å. O2 has 1 Se at 1.69 Å and 2 Tl at 2.82 and 2.83 Å. O3 has 1 Se at 1.70 Å and 3 Tl (1 at 2.83, 1 at 2.86 and 1 at 3.16 Å).", "DFT ends in this structure from the starting structure. From a learned potential's guess it ends with 28 of the 28 atoms over 0.15 Å from their places here, by up to 1.61 Å for O, in a cell that is strained by up to 8%. That is 263 meV higher for all 28 atoms together, though on another k-mesh.", "Formation energy: −0.848 eV per atom, from hcp Tl (space group P6_3/mmc), trigonal Se (space group P3_121) and O₂ molecules.", "Magnetism: no moments survive from a start with parallel spins.", "Band gap (BLYP): 3.28 eV, indirect, from a point near k = (0, 0.4, 0) to a point near k = (0.47, 0.3, 0). The least direct gap is 3.41 eV, at Γ. Spin–orbit coupling, which is left out, may narrow this gap. In our tests on 202 insulators with thallium, pooled over methods from PBE and r²SCAN to hybrids and G₀W₀, it took 0.15 eV off the gap in the median, and up to 1.0. Here k is in the reciprocal axes of the conventional cell."]}, "run_times": {"this_calculation": ["The learned potential PET-MAD, first guess at the structure, which DFT may not use (28 atoms): 12 s on 4 vCPUs (AMD EPYC).", "BLYP single point, 2 runs (28 atoms, spin-polarised): 31 s (16 k-points) and 34 s (24 k-points) on 4 vCPUs (Intel Xeon).", "BLYP relaxation, 4 runs (28 atoms): from 20 s (16 k-points, 2 steps) to 86 s (16 k-points, 10 steps) on 4 vCPUs (Intel Xeon), summing to 3.1 min.", "BLYP relaxation, 3 runs (28 atoms): from 8 s (18 k-points, 5 steps) to 12 s (72 k-points, 2 steps) on 16 vCPUs (AMD EPYC), summing to 31 s.", "BLYP single point with band energies, 2 runs (28 atoms, 18 k-points): 10 s (bands at 21 k-points) and 14 s (bands at 38 k-points) on 16 vCPUs (Intel Xeon).", "BLYP single point with band energies (28 atoms, 18 k-points, bands at 13 k-points): 35 s on 4 vCPUs (Intel Xeon).", "Together these used 35 vCPU-minutes."]}}